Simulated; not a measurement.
{"formula": "NaPd6Si4", "space_group": "P-6m2", "property": "electric field gradients and quadrupole couplings", "method": {"name": "r²SCAN", "program": "our DFT code", "known_error": "In our tests on 74 crystals, 83 quadrupole couplings of various elements lay typically 10% from the measured ones, and within 25% four times in five, though small ones can be far off."}, "notes": ["The gradients are for atoms at rest. Vzz is the tensor's principal value of largest size. A coupling is the size of eQVzz/h, for the isotope's tabulated quadrupole moment Q (Stone, IAEA, INDC(NDS)-0833, 2021). A site's number counts its element's sites in the structure's order."], "caution": "Some of these results are doubtful; see the notes after them.", "values": {"sites": {"Na": {"Vzz_1e21_V_per_m2": -0.37, "asymmetry": 0.0, "Vzz_axis": "along c", "isotope": "23Na", "quadrupole_coupling_size_MHz": 0.921, "highest_NQR_line_MHz": 0.461}, "Pd1": {"Vzz_1e21_V_per_m2": 1.95, "asymmetry": 0.22, "isotope": "105Pd", "quadrupole_coupling_size_MHz": 31.2, "highest_NQR_line_MHz": 9.26}, "Pd2": {"Vzz_1e21_V_per_m2": 4.12, "asymmetry": 0.3, "isotope": "105Pd", "quadrupole_coupling_size_MHz": 65.7, "highest_NQR_line_MHz": 19.4}, "Si1": {"Vzz_1e21_V_per_m2": -0.68, "asymmetry": 0.0}, "Si2": {"Vzz_1e21_V_per_m2": -3.55, "asymmetry": 0.76}}}, "structure": {"cell": {"a": 7.175, "c": 3.729}, "sites": [["Na", "1a", 0, 0, 0], ["Pd", "3j", 0.5348, 0.4652, 0], ["Pd", "3k", 0.1991, 0.8009, 0.5], ["Si", "1c", "1/3", "2/3", 0], ["Si", "3k", 0.8104, 0.1896, 0.5]], "relaxed_in": "r²SCAN", "starting_structure": "a calculated one from the Alexandria database"}, "ground_state": {"method": "r²SCAN", "program": "our DFT code", "energy_above_hull_meV_per_atom": 23, "magnetic_order": "none"}, "notes_on_the_results": {"notes": ["The gradient at Pd1 and Pd2 is what is left of large parts that cancel. In our repeats of gradients over 0.3 × 10²¹ V/m² that passed our other checks, our DFT code's and VASP's sizes differed by over a quarter at 3 of 36 sites of Pd and 12 of 55 of Pt.", "At Pd1, Pd2, Si1 and Si2, a coarser mesh of k-points may change the gradient by up to a quarter, or by 0.04 × 10²¹ V/m² where it is small."]}, "run_times": {"this_property": ["Our DFT code, r²SCAN single point with electric field gradients, 2 runs (11 atoms): 36 s (637 k-points) and 74 s (1,377 k-points) on 4 vCPUs (Intel Xeon)."]}}